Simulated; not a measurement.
{"formula": "CuAlTeS", "space_group": "Cc", "property": "spin–orbit splittings at the band edges", "method": {"name": "r²SCAN with spin–orbit coupling", "program": "dft", "known_error": "In our tests on 11 semiconductors with no atom heavier than tellurium, r²SCAN's split-off energies were typically 5% under the measured ones (in Carrier and Wei, arXiv:cond-mat/0403409), while its gaps are usually too narrow, and its spin splittings have had only one test against measurement (Sakano et al., arXiv:1205.3005)."}, "notes": ["The bands, and so the gap, were made self-consistent with spin–orbit coupling, with no atom moved.", "Coordinates of k are in the reciprocal axes of the conventional cell.", "The remaining notes are on the crystal's structure and ground state.", "r²SCAN puts Cu's and Ag's filled d levels too high, so such a compound's gap is typically 0.6 to 1.1 eV too narrow, and can close."], "caution": "Some of these results are doubtful; see the notes after them.", "structure": {"cell": {"a": 8.003, "b": 8.001, "c": 6.83, "beta": 124.73}, "sites": [["Cu", "4a", 0, 0.1511, 0], ["Al", "4a", 0.0449, 0.3941, 0.4985], ["Te", "4a", 0.148, 0.121, 0.7497], ["S", "4a", 0.15, 0.3788, 0.249]], "relaxed_in": "r²SCAN", "starting_structure": "a calculated one from the Open Quantum Materials Database"}, "values": {"r²SCAN_gap_without_the_coupling_eV": 1.82, "r²SCAN_gap_with_the_coupling_eV": 1.8, "valence_top_at": "near k = (0, 0, 0.01)", "conduction_bottom_at": "near k = (0, 0, 0.01)", "valence_spin_splitting_meV": 4, "valence_spin_splitting_coefficient_α_eV_Å": 0.22, "conduction_spin_splitting_meV": 3, "conduction_spin_splitting_coefficient_α_eV_Å": 0.27}, "ground_state": {"method": "r²SCAN", "program": "dft", "energy_above_hull_meV_per_atom": 45, "magnetic_order": "none"}, "notes_on_the_results": {"notes": ["Without the coupling, the valence edge at Γ has three levels within 340 meV. With it, the second pair of levels there lies 241 meV lower than the first, and the third 413 meV lower. The closest fit to one threefold level has a split-off energy of 192 meV. That doesn't count as a value, since levels so far apart may be unrelated, and fit by chance.", "Without the coupling, the conduction edge isn't a threefold level that lies clear of the other bands, so it gets no split-off energy.", "Spins at the valence edge: the band's two branches lie 3.7 meV apart. The edge lies 0.013 Å⁻¹ from Γ, where time reversal makes them meet, and under 1 meV higher than the band there. Near Γ they part by 2αk, with a linear coefficient α of 0.22 eV Å roughly along [2 0 3], 0.15 along [0 1 0], and next to nothing at right angles to both. The spins mix Rashba's pattern with Dresselhaus's. Their component along any one axis makes up at most 67% of their squared length, with each direction of k weighted by its splitting squared.", "Spins at the conduction edge: the band's two branches lie 3.1 meV apart. The edge lies 0.006 Å⁻¹ from Γ, where time reversal makes them meet, and under 1 meV lower than the band there. Near Γ they part by 2αk, with a linear coefficient α of 0.27 eV Å roughly along [1 0 2], 0.22 along [0 1 0], and next to nothing at right angles to both. The spins circle round the point at right angles to k, in Rashba's pattern. Their component along any one axis makes up at most 60% of their squared length, with each direction of k weighted by its splitting squared."]}, "run_times": {"this_property": ["r²SCAN+SOC single point with band energies (8 atoms, 60 k-points, with a search for the band edges): 76 s on 16 vCPUs (AMD EPYC)."]}}